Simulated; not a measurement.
{"formula": "Hf6Zn5Ga", "space_group": "Immm", "property": "electric field gradients and quadrupole couplings", "method": {"name": "r²SCAN", "program": "dft", "known_error": "In our tests on 74 crystals, 83 quadrupole couplings of various elements lay typically 10% from the measured ones, and within 25% four times in five, though small ones can be far off."}, "notes": ["The gradients are for atoms at rest. Vzz is the tensor's principal value of largest size. A coupling is the size of eQVzz/h, for the isotope's tabulated quadrupole moment Q (Stone, IAEA, INDC(NDS)-0833, 2021). A site's number counts its element's sites in the structure's order.", "Spin–orbit coupling is left out, which can move the gradients at and beside Hf. In our tests it moved some heavy elements' by next to nothing, and Bi's in Bi₂Se₃ by over half."], "caution": "Some of these results are doubtful; see the notes after them.", "structure": {"cell": {"a": 4.659, "b": 6.533, "c": 13.971}, "sites": [["Hf", "4g", 0, 0.2492, 0], ["Hf", "8l", 0, 0.2503, 0.3333], ["Zn", "2b", 0, 0.5, 0.5], ["Zn", "4i", 0, 0, 0.1669], ["Zn", "4j", 0.5, 0, 0.3304], ["Ga", "2c", 0.5, 0.5, 0]], "relaxed_in": "r²SCAN", "starting_structure": "a calculated one from the Alexandria database"}, "values": {"sites": {"Hf1": {"Vzz_1e21_V_per_m2": -1.03, "asymmetry": 0.9, "isotope": "177Hf", "quadrupole_coupling_size_MHz": 84.2, "highest_NQR_line_MHz": 16.5}, "Hf2": {"Vzz_1e21_V_per_m2": 1.12, "asymmetry": 0.52, "isotope": "177Hf", "quadrupole_coupling_size_MHz": 91.2, "highest_NQR_line_MHz": 19.0}, "Zn1": {"Vzz_1e21_V_per_m2": 2.05, "asymmetry": 0.1, "isotope": "67Zn", "quadrupole_coupling_size_MHz": 6.06, "highest_NQR_line_MHz": 1.81}, "Zn2": {"Vzz_1e21_V_per_m2": -0.09, "asymmetry": 0.84, "isotope": "67Zn", "quadrupole_coupling_size_MHz": 0.28, "highest_NQR_line_MHz": 0.076}, "Zn3": {"Vzz_1e21_V_per_m2": -0.93, "asymmetry": 0.26, "isotope": "67Zn", "quadrupole_coupling_size_MHz": 2.75, "highest_NQR_line_MHz": 0.815}, "Ga": {"Vzz_1e21_V_per_m2": -0.27, "asymmetry": 0.56, "Vzz_axis": "along c", "isotope": "69Ga", "quadrupole_coupling_size_MHz": 1.11, "highest_NQR_line_MHz": 0.58}}}, "ground_state": {"method": "r²SCAN", "program": "dft", "energy_above_hull_meV_per_atom": 52, "magnetic_order": "none"}, "notes_on_the_results": {"notes": ["At Ga, a coarser mesh of k-points changes the gradient by 6%.", "By Löwdin's projections, Ga's p orbital along the axis of Vzz holds 0.98 electrons, and the two across it 0.97 each on average. These counts move charge from anions to cations, so they compare only between sites with like neighbours, and to about 0.03 electron. In our tests an imbalance of under 0.2 electron followed the gradient poorly.", "At Hf1, Hf2, Zn1, Zn2 and Zn3, a coarser mesh of k-points may change the gradient by up to a quarter, or by 0.04 × 10²¹ V/m² where it is small.", "Where the asymmetry is near 1, Vzz's sign and axis say little."]}, "run_times": {"this_property": ["r²SCAN single point with electric field gradients, 2 runs (12 atoms): 11 s (432 k-points) and 27 s (960 k-points) on 16 vCPUs (AMD EPYC).", "r²SCAN single point (12 atoms, 432 k-points): 16 s on 16 vCPUs (AMD EPYC).", "Together these used 14 vCPU-minutes."]}}